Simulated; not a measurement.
{"formula": "Ca6Ge2O", "space_group": "P2_1/c", "property": "orbital make-up of the electronic states", "method": {"name": "r²SCAN, with Löwdin's projections of the states", "program": "our DFT code", "known_error": "In our tests on 61 crystals, our DFT code and VASP agreed within 0.05 eV on a centre and 1 point on a share nine times in ten, but another choice of orbitals often changes a share by 10 to 60% of itself, and typically moves a centre by 0.1 eV, or by 0.3 for an early metal's d and 0.7 for a metal's p."}, "notes": ["Our DFT code projects the states on free atoms' orbitals, made orthogonal by Löwdin's method, and our own script averages over energy, so counts and shares are approximate.", "A shell's centre is the mean energy of the middle 80% of its filled states, over all its element's atoms, and its marks are the means around their 10% and 90% points. Its count includes its share of the bonds, so a formally empty shell has one too.", "What a shell has below the lowest energy that is counted, as in the 2s bands of N, O and F, is left out, so its count can be short.", "Energies are from the valence-band top, and states are counted down to −12 eV, or −17 for Ge 4s. A shell may have gaps between its marks, so its centre is a mean and needn't be a level. Weight in a distant band can pull a mark far out, and the centre too.", "The shares of the highest filled and the lowest empty state are means over any states that are degenerate with them. Those within 0.3 eV can differ, since a flatter band nearby can outweigh that state.", "The rest of the states lies in shells that aren't named, such as most elements' outer s, or in no orbital, as between the atoms. Most metals' empty p shells aren't projected on, so their neighbours' counts and shares take in part of that weight.", "The empty d shell of Ca is projected on for the shares, and not for the counts.", "The d shell of Ca is wide enough to take in part of the neighbours' states, so its weight in the filled states can be too high."], "caution": "The crystal's structure or ground state is in some doubt; see the notes after the results.", "values": {"filled_shells": {"Ge 4s": {"electrons_per_atom": 1.7, "centre_eV": -7.82, "lower_mark_eV": -8.1, "upper_mark_eV": -6.2}, "Ge 4p": {"electrons_per_atom": 4.5, "centre_eV": -1.53, "lower_mark_eV": -2.5, "upper_mark_eV": -0.7}, "O 2p": {"electrons_per_atom": 5.4, "centre_eV": -5.03, "lower_mark_eV": -5.1, "upper_mark_eV": -4.6}}, "shares_within_0.3_eV_of_the_valence_band_top_percent": {"Ca 3d": 56, "Ge 4p": 12, "O 2p": 1, "the rest": 30}, "shares_within_0.3_eV_of_the_conduction_band_bottom_percent": {"Ca 3d": 75, "Ge 4p": 3, "O 2p": 2, "Ge 4s": 1, "the rest": 20}, "shares_of_the_highest_filled_state_percent": {"Ca 3d": 62, "Ge 4p": 11, "O 2p": 3, "Ge 4s": 1, "the rest": 24}, "shares_of_the_lowest_empty_state_percent": {"Ca 3d": 87, "the rest": 13}}, "structure": {"cell": {"a": 6.779, "b": 6.91, "c": 11.775, "beta": 125.1}, "sites": [["Ca", "4e", 0.1741, 0.0142, 0.2442], ["Ca", "4e", 0.2381, 0.7151, 0.0366], ["Ca", "4e", 0.3221, 0.2024, 0.0376], ["Ge", "4e", 0.2604, 0.0425, 0.7502], ["O", "2a", 0, 0, 0]], "relaxed_in": "r²SCAN", "starting_structure": "a calculated one from the Alexandria database"}, "ground_state": {"method": "r²SCAN", "program": "our DFT code", "energy_above_hull_meV_per_atom": 65, "magnetic_order": "none"}, "notes_on_the_results": {"notes": ["The remaining notes are on the crystal's structure and ground state.", "Learned potentials relaxed some other structures of this formula and put them higher, and DFT didn't calculate them, so one may still be lower.", "At its size, the gap in r²SCAN is typically 20 to 40% too narrow, by our tests, and can be under half the real one."]}, "run_times": {"this_property": ["Our DFT code, r²SCAN single point with density of states, 2 runs (18 atoms, 75 k-points, 384-point k-mesh for the density of states): 41 to 59 s each on 16 vCPUs (AMD EPYC).", "Of these, the runs added for the analysis of the shells (methods run: r²SCAN) used 11 vCPU-minutes.", "Of these, the runs added for the analysis of the band edges (methods run: r²SCAN) used 16 vCPU-minutes.", "A calculation may also rest on runs that weren't added for it."]}}